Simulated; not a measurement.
{"formula": "Ti2Ni2AlBi", "space_group": "I-42d", "property": "point defect", "of": {"defect": "C on Bi's site"}, "method": {"name": "DD-RSH-CAM supercell at one k-point, with the atoms held where r²SCAN left them after a search in PBEsol, and corrected for its size", "program": "VASP 6.6.1, with our DFT code for the band gap and the permittivities, and pydefect 0.10.1 for the correction", "known_error": "Four deep acceptors' levels were 0.4 to 1.2 eV deeper than measured."}, "notes": ["Charges from +1 to −1 were calculated, in a supercell of 60 atoms whose images lie 11.0 Å apart. There, at one mean-value k-point, away from Γ, VASP relaxed nine defect structures with PBEsol, and then, with r²SCAN, the best at each charge that the defect held. A relaxation stops, often at its first step in the second functional, once it is predicted to gain under 4 meV more in the first or 8 meV in the second, and that gain is counted. One that runs out of steps may have up to 50 meV left. The size correction (after Kumagai and Oba) uses a static permittivity of 30.", "VASP then ran DD-RSH-CAM on three of the defect's structures and on the perfect cell, with the atoms held. Those are the states that were stable in r²SCAN or might become so, and the hybrid hasn't tested any other charge. The valence-band top is the perfect cell's highest level, moved by r²SCAN's step from its k-point to the true top, and the gap of 0.3 eV is DD-RSH-CAM's by our DFT code. These values leave out spin–orbit coupling, which hardly changes the ground state's gap. DD-RSH-CAM's share of exact exchange falls from 100% at short range to 4% at long range, which is the inverse of the crystal's electronic permittivity, and is half way between at 0.3 Å. Where a band edge is made of d levels whose shell isn't full, DD-RSH-CAM's gap can be far too wide: by 1 to 3 eV in the monoxides from MnO to NiO (Liu et al., 2020, J. Phys.: Condens. Matter 32, 015502). In our tests it is 0.7 eV too wide in TiO₂, whose shell is empty, and in LiCoO₂, whose cobalt has no moment, it is 6.5 eV where HSE06 gives 4.2.", "The remaining notes are on the crystal's structure and ground state.", "Without spin–orbit coupling, the gap in r²SCAN of a compound of Pb, Bi or Po can be far wider than the real one, as it is in PbTe and Bi₂Te₃."], "caution": "Some of these results are doubtful; see the notes after them.", "structure": {"cell": {"a": 5.872, "c": 11.739}, "sites": [["Ti", "8c", 0, 0, 0.2409], ["Ni", "8d", 0.2318, 0.25, 0.125], ["Al", "4a", 0, 0, 0], ["Bi", "4b", 0, 0, 0.5]], "relaxed_in": "r²SCAN", "starting_structure": "a calculated one from the Open Quantum Materials Database"}, "values": {}, "ground_state": {"method": "r²SCAN", "program": "our DFT code", "energy_above_hull_meV_per_atom": 49, "magnetic_order": "none"}, "notes_on_the_results": {"notes": ["Its levels in DD-RSH-CAM aren't settled, since not every run finished soundly.", "Counting from the valence-band top, the study from r²SCAN's energies, in HSE06's gap of 0.7 eV, has (+1/0) at 0.20 eV; (0/−1) at 0.23 eV. That puts (+1/0) 0.46 eV and (0/−1) 0.44 eV below HSE06's conduction-band bottom. Not all of that study's levels are settled.", "These further numbers aren't settled. By DD-RSH-CAM's own states, at +1 and −1, (+1/−1) lies 0.11 eV above the valence-band top."]}, "run_times": {"this_property": ["Our DFT code, r²SCAN DFPT permittivity and Born charges with their ground state (12 atoms, 200 k-points, further k-points of its own for the field's response): 64 s on 16 vCPUs (Intel Xeon).", "Our DFT code, RPA@r²SCAN dielectric matrix at one q-point with its ground state (12 atoms, 4 k-points, 844 empty bands, 150 eV screening cutoff): 39 s on 16 vCPUs (Intel Xeon).", "Our DFT code, DD-RSH-CAM single point (12 atoms, 75 k-points): 77 s on 16 vCPUs (Intel Xeon).", "Our DFT code, DD-RSH-CAM's screened stand-in single point with band energies (12 atoms, 75 k-points, bands at 3 k-points): 2.5 min on 16 vCPUs (Intel Xeon).", "Our DFT code, r²SCAN single point (12 atoms, 75 k-points): 6 s on 4 vCPUs (AMD EPYC).", "Our DFT code, HSE06 single point with band energies (12 atoms, 75 k-points, bands at 3 k-points): 64 s on 16 vCPUs (AMD EPYC).", "Our DFT code, r²SCAN single point with band energies (12 atoms, 5×5×5 k-mesh, bands at 4 k-points): 17 s on 4 vCPUs (Intel Xeon).", "Our DFT code, r²SCAN DFPT Γ-point phonons, permittivity and Born charges with their ground state (12 atoms, 200 k-points, further k-points of its own for the field's response): 92 s on 16 vCPUs (AMD EPYC).", "pydefect, finite-size charge corrections, 10 runs: 2 to 3 s each on 4 vCPUs (AMD EPYC), summing to 21 s.", "Its runs, timed or not, include those on the perfect crystal, and the semilocal search for the defect's structures."]}}